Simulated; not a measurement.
{"formula": "Sr2IrPd3Sn4", "space_group": "P-4m2", "property": "surface energy and work function", "of": {"face": "(1 0 1)", "terminations": ["PdSn, with PdSn at 0.54 Å and PdSn at 1.56 Å beneath it as cut", "2 Sr, with IrSn at 1.05 Å beneath it as cut"]}, "method": {"name": "r²SCAN on a slab", "program": "dft", "known_error": "In our r²SCAN tests, work functions were 0.2 eV too low on average and up to 0.7 (37 faces of 16 crystals), and five elements' mean surface energies within 21% of measurement; compounds' are untested."}, "notes": ["The surface stress is rough: in our test on one face of a metal, it went from 0.8 to 1.9 N/m with the mesh and the thickness.", "The cut breaks 14.7 Sr–Sn (3.49 to 3.63 Å), 12.8 Sr–Pd (3.47 to 3.55 Å), 5.5 Pd–Sn (2.65 to 2.73 Å), 3.7 Ir–Pd (3.21 Å), 3.7 Sn–Sn (3.21 Å), 1.8 Ir–Sn (2.65 Å) and 1.8 Sr–Ir (3.55 Å) bonds per nm², for the two new faces together.", "The slab's two sides differ, so its energy and stress are their means, and any pair of numbers is in the order of the terminations.", "The slab is bare and stoichiometric. A learned potential (PET-OMat) chose its cut and starting positions, from which r²SCAN relaxed it, with its middle held. A reconstruction may have been missed, and no other thickness was tried.", "The values leave out spin–orbit coupling."], "values": {"mean_surface_energy_J_per_m2": 0.96, "work_function_eV": [4.52, 2.29], "mean_tensile_surface_stress_averaged_over_directions_N_per_m": 0.7, "outer_atoms_move_out_from_slab_middle_A": [{"Sn": 0.03, "Pd": -0.54}, {"Sr": -0.25}]}, "structure": {"cell": {"a": 4.541, "c": 11.115}, "sites": [["Sr", "2g", 0, 0.5, 0.2455], ["Ir", "1a", 0, 0, 0], ["Pd", "1b", 0.5, 0.5, 0], ["Pd", "2g", 0, 0.5, 0.6357], ["Sn", "1c", 0.5, 0.5, 0.5], ["Sn", "1d", 0, 0, 0.5], ["Sn", "2g", 0, 0.5, 0.8766]], "relaxed_in": "r²SCAN", "starting_structure": "a calculated one from the Alexandria database", "slab": {"atoms": 30, "thickness_A": 12.6, "surface_cell": {"a": 4.54, "b": 12.01, "gamma": 90.0}}}, "ground_state": {"method": "r²SCAN", "program": "dft", "energy_above_hull_meV_per_atom": 18, "magnetic_order": "none"}, "notes_on_the_results": {"notes": ["Another cut of this face gives 0.96 J/m², as the mean of its two sides."]}, "run_times": {"this_property": ["The learned potential PET-OMat, first guess at the structure, which DFT may not use (10 atoms): 13 s on 4 vCPUs (Intel Xeon).", "The learned potential PET-OMat, screening and relaxations of candidate slabs, 3 runs (at most 112 atoms): from 30 s (1 face) to 6.0 min (13 faces) on 16 vCPUs (AMD EPYC), summing to 8.1 min.", "r²SCAN relaxation in a fixed cell, 5 runs (cell with vacuum): from 35 s (10 atoms, 64 k-points, 5 steps) to 4.2 min (60 atoms, 12 k-points, 5 steps) on 16 vCPUs (Intel Xeon), summing to 8.3 min.", "r²SCAN single point, 9 runs: from 18 s (10 atoms, 864 k-points) to 6.8 min (60 atoms, 30 k-points, cell with vacuum) on 16 vCPUs (Intel Xeon), summing to 18 min.", "r²SCAN single point (10 atoms, 144 k-points, cell with vacuum): 91 s on 4 vCPUs (Intel Xeon).", "Together these used 9.4 vCPU-hours.", "These runs were for 5 cuts of its faces together."]}}